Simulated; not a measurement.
{"formula": "C12H44Cl2MnN8O10", "space_group": "P-1", "property": "magnetic ordering temperature, exchange couplings and magnons", "method": {"name": "r²SCAN+U+rVV10 (U = 1.7 eV on Mn) fit to collinear orders' energies, with a classical Monte Carlo", "program": "The DFT code and UppASD 6.0.2", "known_error": "On oxides and fluorides with a U it was mostly too low, and came within a quarter of the measured ordering temperature for 7 of 9 in our first test but only 1 of 11 in a second, where it gave 0.1 to 2 times the measured one, and it was far too high for a ferromagnetic iodide."}, "notes": ["These values belong to the calculated collinear order, which may well not be the real one, and another order would have others.", "The couplings are from the energies of collinear orders, with the relaxed crystal held. 12 runs were made, in cells of up to 154 atoms. The k-meshes have 8 to 12 points.", "The remaining notes are on the crystal's structure and ground state.", "In our tests on oxides of divalent Mn or Ni, the gap in r²SCAN with a U was mostly too narrow, by up to 1.8 eV.", "r²SCAN+U+rVV10 can choose the wrong magnetic order, or give one to a crystal that really has none."], "caution": "Some of these results are doubtful; see the notes after them.", "structure": {"cell": {"a": 8.907, "b": 9.498, "c": 9.449, "alpha": 119.66, "beta": 101.66, "gamma": 95.06}, "sites": [["N", "2i", 0.1441, 0.8314, 0.5395], ["N", "2i", 0.1466, 0.7287, 0.2477], ["N", "2i", 0.1543, 0.5435, 0.3561], ["N", "2i", 0.3822, 0.7653, 0.457], ["H", "2i", 0.0424, 0.1953, 0.6538], ["H", "2i", -0.0348, 0.6242, 0.4515], ["H", "2i", -0.032, 0.5232, 0.1669], ["H", "2i", 0.132, 0.3275, 0.2824], ["H", "2i", 0.1158, 0.9764, 0.7355], ["H", "2i", 0.1274, 0.7878, 0.0918], ["H", "2i", 0.1241, 0.9679, 0.4195], ["H", "2i", 0.1371, 0.6504, 0.6056], ["H", "2i", 0.143, 0.4734, 0.1055], ["H", "2i", 0.2024, 0.2068, 0.3357], ["H", "2i", 0.2096, 0.7694, 0.9533], ["H", "2i", 0.1993, 0.1592, 0.8929], ["H", "2i", 0.306, 0.3228, 0.6084], ["H", "2i", 0.3304, 0.4069, 0.9086], ["H", "2i", 0.361, 0.8679, 0.7045], ["H", "2i", 0.3541, 1.0042, 0.6251], ["H", "2i", 0.3568, 0.9031, 0.3387], ["H", "2i", 0.3702, 0.5856, 0.5248], ["H", "2i", 0.3732, 0.5093, 0.3103], ["H", "2i", 0.3659, 0.6922, 0.204], ["H", "2i", 0.4126, 0.2116, 0.5133], ["H", "2i", 0.4345, 0.358, 0.0245], ["Mn", "1a", 0, 0, 0], ["C", "2i", 0.0859, 0.8409, 0.3877], ["C", "2i", 0.0934, 0.6589, 0.494], ["C", "2i", 0.0963, 0.5577, 0.2069], ["C", "2i", 0.3173, 0.8766, 0.593], ["C", "2i", 0.3272, 0.5934, 0.4126], ["C", "2i", 0.3196, 0.7756, 0.3066], ["O", "2i", 0.121, 0.059, 0.8545], ["O", "2i", 0.1425, 0.2114, 0.2387], ["O", "2i", 0.1483, 0.837, 0.0247], ["O", "2i", 0.3011, 0.2119, 0.5138], ["O", "2i", 0.3267, 0.3394, 0.9595], ["Cl", "2i", 0.3311, 0.5751, 0.8124]], "relaxed_in": "r²SCAN+U+rVV10 (U = 1.7 eV on Mn)", "starting_structure": "a measured one from the Crystallography Open Database"}, "values": {"curie_temperature_K": null}, "ground_state": {"method": "r²SCAN+U+rVV10", "program": "dft", "energy_above_hull_meV_per_atom": 130, "magnetic_order": "ferromagnetic", "kind_of_order_is_decided_in_this_method": false}, "notes_on_the_results": {"notes": ["The fit is too poor for any of the figures below to be given as a value. Such a misfit comes from couplings of more than two spins, from orbitals that are filled differently in different orders, or from longer couplings than could be fitted.", "They are fitted to E = −Σ J e·e over pairs of unit vectors, so a positive J favours parallel spins. There are 3 couplings, out to 9.5 Å, which take in those of longer bonds. Of the couplings, 2 are too small to tell from none, and taken as none. The fit misses the energies by 0.00 meV per spin, where those energies span 0.01 meV per spin. The spins are Mn 5.0 μB, by the orders' net moments.", "No coupling reaches 0.01 meV, so its spins are as good as free, and there are no values.", "The remaining notes are on the crystal's structure and ground state.", "Its volume ends 7% smaller than in the measured structure from which it began. The calculation leaves out thermal and zero-point expansion.", "The magnetic order is undecided, since the lowest states are too close to rank with confidence. The spins lie 8.9 Å or more apart and hardly couple, so they would be paramagnetic at all but the lowest temperatures."]}, "run_times": {"this_property": ["r²SCAN+U+rVV10 single point, 12 runs (154 atoms, spin-polarised): from 31 s to 70 s (both of those: 8 k-points) on 16 vCPUs (Intel Xeon), summing to 9.5 min."]}}